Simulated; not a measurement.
{"formula": "La8Si5ON14", "space_group": "P-1", "property": "Bader charges", "method": {"name": "r²SCAN, with Bader's analysis of the density", "program": "our DFT code", "known_error": "In our tests on over 100 crystals, our DFT code's and VASP's mean charges of an element differed by 0.01 e in the median, and by about 0.3 e at most, in perchlorates, where our DFT code's match a calculation with all the electrons."}, "notes": ["Sites are numbered by element in the order of the structure's list, and are given only where an element's atoms differ by 0.05 e or more.", "A Bader charge is not an oxidation state: in a salt it's usually smaller, and in an alloy it also counts how the atoms share the space.", "Our own script averages the atoms' charges, and gives any maximum of the density on a bond between two like atoms of a non-metal or metalloid to those atoms.", "The remaining notes are on the crystal's structure and ground state.", "The gap in r²SCAN is typically 20 to 30% too narrow, by our tests."], "values": {"mean_charges_e": {"La": 1.96, "Si": 3.14, "O": -1.58, "N": -2.13}, "charges_of_unlike_sites_e": {"La1": 1.99, "La2": 1.95, "La3": 1.97, "La4": 1.91, "La5": 1.99, "La6": 1.97, "La7": 1.93, "La8": 1.95, "Si1": 3.17, "Si2": 3.12, "Si3": 3.16, "Si4": 3.14, "Si5": 3.11, "N1": -2.27, "N2": -2.28, "N3": -2.05, "N4": -2.04, "N5": -2.28, "N6": -2.24, "N7": -2.06, "N8": -2.04, "N9": -2.07, "N10": -2.27, "N11": -2.05, "N12": -2.06, "N13": -2.27, "N14": -2.03, "N15": -2.05}, "mean_basin_volumes_Å3": {"La": 19.2, "Si": 3.2, "O": 14.7, "N": 16.0}}, "structure": {"cell": {"a": 5.748, "b": 11.394, "c": 13.475, "alpha": 67.71, "beta": 90, "gamma": 89.14}, "sites": [["La", "2i", 0.1822, 0.3947, 0.4152], ["La", "2i", 0.2384, 0.0819, 0.1562], ["La", "2i", 0.2439, 0.5016, 0.0962], ["La", "2i", 0.2539, 0.8863, 0.5151], ["La", "2i", 0.2596, 0.7118, 0.7993], ["La", "2i", 0.2614, 0.082, 0.6712], ["La", "2i", 0.2961, 0.8147, 0.0403], ["La", "2i", 0.302, 0.4012, 0.7219], ["Si", "2i", 0.168, 0.0937, 0.8932], ["Si", "2i", 0.1921, 0.7213, 0.2941], ["Si", "2i", 0.2329, 0.1642, 0.3489], ["Si", "2i", 0.2342, 0.3352, 0.967], ["Si", "2i", 0.3104, 0.6275, 0.4796], ["O", "2i", 0.2358, 0.3192, 0.2679], ["N", "1a", 0, 0, 0], ["N", "1h", 0.5, 0.5, 0.5], ["N", "2i", 0.0046, 0.0938, 0.312], ["N", "2i", 0.0132, 0.6992, 0.9551], ["N", "2i", 0.0346, 0.852, 0.2124], ["N", "2i", 0.0439, 0.622, 0.4104], ["N", "2i", 0.1926, 0.1538, 0.4787], ["N", "2i", 0.2186, 0.4828, 0.8645], ["N", "2i", 0.2599, 0.6454, 0.5983], ["N", "2i", 0.2794, 0.2181, 0.9162], ["N", "2i", 0.2865, 0.623, 0.2293], ["N", "2i", 0.3845, 0.0026, 0.8695], ["N", "2i", 0.412, 0.7583, 0.3701], ["N", "2i", 0.4765, 0.3239, 0.0471], ["N", "2i", 0.4879, 0.0904, 0.3371]], "relaxed_in": "r²SCAN", "starting_structure": "a calculated one from the Materials Project"}, "ground_state": {"method": "r²SCAN", "program": "our DFT code", "energy_above_hull_meV_per_atom": 0, "magnetic_order": "none"}, "run_times": {"this_property": ["Our DFT code, r²SCAN single point with Bader charges (56 atoms, 60 k-points): 71 s on 16 vCPUs (AMD EPYC)."]}}